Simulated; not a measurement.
{"formula": "RuRh4Ga5", "space_group": "P4/mmm", "property": "Bader charges", "method": {"name": "r²SCAN, with Bader's analysis of the density", "program": "our DFT code", "known_error": "In our tests on over 100 crystals, our DFT code's and VASP's mean charges of an element differed by 0.01 e in the median, and by about 0.3 e at most, in perchlorates, where our DFT code's match a calculation with all the electrons."}, "notes": ["Sites are numbered by element in the order of the structure's list, and are given only where an element's atoms differ by 0.05 e or more.", "A Bader charge is not an oxidation state: in a salt it's usually smaller, and in an alloy it also counts how the atoms share the space.", "Our own script averages the atoms' charges, and gives any maximum of the density on a bond between two like atoms of a non-metal or metalloid to those atoms.", "Electrons between the atoms, as in an electride, count as an atom's unless the density has a maximum there."], "structure": {"cell": {"a": 3.005, "c": 14.964}, "sites": [["Ru", "1a", 0, 0, 0], ["Rh", "2g", 0, 0, 0.2013], ["Rh", "2g", 0, 0, 0.4003], ["Ga", "1d", 0.5, 0.5, 0.5], ["Ga", "2h", 0.5, 0.5, 0.0962], ["Ga", "2h", 0.5, 0.5, 0.2981]], "relaxed_in": "r²SCAN", "starting_structure": "a calculated one from the Open Quantum Materials Database"}, "values": {"mean_charges_e": {"Ru": -0.63, "Rh": -0.66, "Ga": 0.66}, "charges_of_unlike_sites_e": {"Ga1": 0.68, "Ga2": 0.62, "Ga3": 0.68}, "mean_basin_volumes_Å3": {"Ru": 16.0, "Rh": 16.3, "Ga": 10.8}}, "ground_state": {"method": "r²SCAN", "program": "our DFT code", "energy_above_hull_meV_per_atom": 14, "magnetic_order": "none"}, "run_times": {"this_property": ["Our DFT code, r²SCAN single point with Bader charges (10 atoms, 676 k-points): 29 s on 4 vCPUs (AMD EPYC)."]}}